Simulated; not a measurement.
{"formula": "Cs2PoI4", "space_group": "I4/mmm", "property": "relaxed structure and formation energy", "method": {"name": "r²SCAN+rVV10", "program": "dft", "known_error": "On compounds with a large volume per atom in our tests, it missed measured formation enthalpies by 0.06 eV per atom and volumes by 1.7% on average."}, "notes": ["A learned potential took the relaxation's first steps, and DFT finished it. No distortion of lower symmetry was looked for, except any that an order of spins or orbitals brings, so the crystal may be unstable against one.", "The values with spin–orbit coupling rest on a further run, with no atom moved. All the others leave it out.", "The hull is built from a list of measured and predicted phases of these elements, in the same method. Most of those were relaxed by a learned potential and then loosely by DFT, which in a few left the potential's cell as it was.", "Without spin–orbit coupling, which lowers free atoms of Tl, Pb, Bi and Po, the cohesive energy is too high.", "The density takes Po's mass number as 209.", "Rough estimates, from structures that learned potentials relaxed, put some other structures of this formula higher, and DFT didn't calculate them.", "Nearly all the compounds of Po from which the hull is built are copies of like elements' compounds, so a missing competing phase is likelier than usual.", "Polonium has no stable isotope, so this crystal is radioactive."], "caution": "Some of these results are doubtful; see the notes after them.", "values": {"formation_energy_eV_per_atom": -1.121, "energy_above_hull_meV_per_atom": 47, "cohesive_energy_eV_per_atom": 2.52, "band_gap_eV": 1.72, "gap_is_direct": false, "least_direct_gap_eV": 1.8, "density_g_per_cm3": 4.56, "volume_Å3_per_atom": 51.06, "magnetic_order": "none", "formation_energy_with_spin_orbit_eV_per_atom": -1.123, "band_gap_with_spin_orbit_eV": 1.86, "least_direct_gap_with_spin_orbit_eV": 1.93, "dimensions_of_bonding": 3, "is_polar": false, "nearest_neighbours_Å": {"Po–I": 3.05, "Cs–I": 3.89}, "neighbours": {"Cs": "8 I at 3.89 Å [CsI₈ cube]", "Po": "4 I at 3.05 Å [PoI₄ square]", "I": "1 Po at 3.05 Å and 4 Cs at 3.89 Å"}, "lowest_mixture_of_other_formulas": [{"formula": "Cs2PoI6", "space_group": "Fm-3m", "share_of_atoms": 0.643, "formation_energy_eV_per_atom": -1.013}, {"formula": "CsI", "space_group": "Pm-3m", "share_of_atoms": 0.286, "formation_energy_eV_per_atom": -1.802, "structure_is_from": "the Materials Project"}, {"formula": "Po", "space_group": "P3_221", "share_of_atoms": 0.071, "formation_energy_eV_per_atom": -0.024, "lies_below_the_elements_reference": true, "structure_is_by_analogy": true}], "energy_above_that_mixture_meV_per_atom": 47}, "structure": {"cell": {"a": 8.546, "c": 9.787}, "sites": [["Cs", "4d", 0, 0.5, 0.25], ["Po", "2a", 0, 0, 0], ["I", "8h", 0.2524, 0.2524, 0]], "relaxed_in": "r²SCAN+rVV10", "before_relaxation": {"source": "a guess, made by putting other elements into another crystal's structure, with its cell estimated from like compounds, by learned potentials and a fit to DFT's volumes", "space_group": "I4/mmm", "cell": {"a": 8.627, "c": 10.163}, "sites": [["Cs", "4d", 0, 0.5, 0.25], ["Po", "2a", 0, 0, 0], ["I", "8h", 0.2518, 0.2518, 0]]}}, "notes_on_the_results": {"notes": ["The formation energy is relative to bcc Cs, simple cubic Po and solid I₂.", "The relaxed crystal is itself among the listed phases, one built by analogy with a form of Cs₂TeI₄.", "No moments survive from a start with parallel spins.", "The band gap is indirect, from the zone-boundary point k = (0.5, 0.5, 0.5) to a point near k = (0.51, 0, 0). The least direct gap lies at a point near k = (0.54, 0, 0). Here k is in the reciprocal axes of the conventional cell.", "Spin–orbit coupling narrows the gap in r²SCAN+rVV10 little, if at all. In our tests on such compounds of Pb, Bi or Po, that gap was typically 20 to 30% narrower than HSE06's, which may itself be too wide."]}, "run_times": {"relaxation_and_ground_state": ["The learned potential PET-MAD, first guess at the structure, which DFT may not use (7 atoms): 18 s on 4 vCPUs (AMD EPYC).", "r²SCAN+rVV10 single point, 2 runs (7 atoms): 18 s (16 k-points) and 64 s (3×3×3 k-mesh, spin-polarised) on 4 vCPUs (Intel Xeon).", "r²SCAN+rVV10 relaxation (7 atoms, 3×3×3 k-mesh, 12 steps): 2.9 min on 4 vCPUs (Intel Xeon).", "r²SCAN+rVV10 relaxation (7 atoms, 5×5×5 k-mesh, 4 steps): 34 s on 16 vCPUs (Intel Xeon).", "r²SCAN+rVV10 single point with band energies, 2 runs (7 atoms, 3×3×3 k-mesh): 24 s (bands at 20 k-points) and 30 s (bands at 39 k-points) on 4 vCPUs (Intel Xeon).", "r²SCAN+rVV10+SOC single point with band energies, 2 runs (7 atoms, 16 k-points): 48 s (bands at 13 k-points) and 3.0 min (with a search for the band edges over many further k-points) on 16 vCPUs (Intel Xeon).", "Together these used 92 vCPU-minutes."]}}